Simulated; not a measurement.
{"formula": "In3SiF7", "space_group": "Cm", "property": "surface energy and band edges", "of": {"face": "(1 1 -1)", "terminations": ["half a plane of F, with In at 0.70 Å beneath it as cut", "half a plane of F, with InF at 0.42 Å beneath it as cut"]}, "method": {"name": "r²SCAN+rVV10 on a slab", "program": "dft"}, "notes": ["The cut leaves half of one plane on each side, and a face that ends in a whole plane can have very different values.", "The cut breaks 2.6 In–F (2.66 Å) and 1.3 Si–F (1.72 Å) bonds per nm², besides 6.6 In–F (2.72 to 2.76 Å) contacts, for the two new faces together.", "The slab's two sides differ, so its energy and stress are their means, and any pair of numbers is in the order of the terminations.", "The slab is bare and stoichiometric. A learned potential (PET-OMat) chose its cut.", "The remaining notes are on the crystal's structure and ground state.", "The gap of a halide in r²SCAN+rVV10 is typically 25 to 35% too narrow, by our tests."], "caution": "Some of these results are doubtful; see the notes after them.", "structure": {"cell": {"a": 7.763, "b": 7.684, "c": 6.874, "beta": 116.73}, "sites": [["In", "2a", 0, 0, 0], ["In", "4b", 0.0281, 0.2422, 0.5516], ["Si", "2a", 0.5291, 0, 0.1073], ["F", "2a", 0.0543, 0, 0.3566], ["F", "2a", 0.3946, 0, 0.2496], ["F", "2a", 0.6687, 0, 0.9796], ["F", "4b", 0.1719, 0.3427, 0.2835], ["F", "4b", 0.3864, 0.1563, 0.9444]], "relaxed_in": "r²SCAN+rVV10", "starting_structure": "a calculated one from the Alexandria database", "slab": {"atoms": 110, "thickness_A": 24.1, "surface_cell": {"a": 7.29, "b": 11.21, "gamma": 111.3}}}, "values": {"mean_surface_energy_J_per_m2": null, "ionisation_energy_eV": null, "electron_affinity_eV": null}, "ground_state": {"method": "r²SCAN+rVV10", "program": "dft", "energy_above_hull_meV_per_atom": 32, "magnetic_order": "none"}, "notes_on_the_results": {"notes": ["As cut, the slab has an electric field inside, from a polar cut or from charge that passes between its sides, and it wasn't relaxed. Another termination of this face needn't have one. Such a field tilts a slab's levels, and makes its energy depend on its thickness. So its figures are unreliable, and none is given as a value."], "on_the_method": {"known_error": "None applies, since it gives no value."}}, "run_times": {"this_property": ["The learned potential PET-OMat, first guess at the structure, which DFT may not use (11 atoms): 10 s on 4 vCPUs (AMD EPYC).", "The learned potential PET-OMat, screening and relaxations of candidate slabs, 5 runs (at most 128 atoms): from 1.7 min (1 face) to 8.2 min (12 faces) on 16 vCPUs (AMD EPYC), summing to 17 min.", "r²SCAN+rVV10 single point, 18 runs: from 7 s (22 atoms, 30 k-points) to 4.3 min (55 atoms, 80 k-points, cell with vacuum) on 16 vCPUs (AMD EPYC), summing to 15 min.", "r²SCAN+rVV10 single point, 6 runs: from 10 s (11 atoms, 60 k-points) to 25 s (22 atoms, 40 k-points) on 4 vCPUs (AMD EPYC), summing to 82 s.", "r²SCAN+rVV10 relaxation in a fixed cell, 2 runs (6 k-points, cell with vacuum, 14 steps): 51 s (44 atoms) and 1.7 min (66 atoms) on 16 vCPUs (AMD EPYC).", "r²SCAN+rVV10 single point with band energies (66 atoms, 8 k-points, bands at 22 k-points, cell with vacuum): 76 s on 16 vCPUs (AMD EPYC).", "r²SCAN+rVV10 single point with band energies, 2 runs (11 atoms, 45 k-points, bands at 1 k-point): 6 to 7 s each on 4 vCPUs (AMD EPYC).", "HSE06 single point with band energies (11 atoms, 45 k-points, bands at 6 k-points): 23 s on 16 vCPUs (AMD EPYC).", "Together these used 9.9 vCPU-hours.", "These runs were for 10 cuts of its faces together."]}}